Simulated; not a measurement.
{"formula": "NH4Y(C2O4)(SO4)·H2O", "space_group": "P2_1/c", "property": "point defect", "of": {"defect": "F on O's site", "site": ["O", "4e", 0.1844, 0.0832, 0.9528]}, "method": {"name": "HSE06 supercell at one k-point, with the atoms held where r²SCAN+rVV10 left them after a search in PBEsol, and corrected for its size", "program": "VASP 6.6.1, with our DFT code for the band gap and the permittivities, and pydefect 0.10.1 for the correction"}, "notes": ["Only the nearest neighbours are listed, so longer bonds may be left out.", "The remaining notes are on the crystal's structure and ground state.", "The gap in r²SCAN+rVV10 is typically 20 to 30% too narrow, by our tests."], "caution": "Some of these results are doubtful; see the notes after them.", "structure": {"cell": {"a": 6.527, "b": 8.508, "c": 14.567, "beta": 113.03}, "sites": [["N", "4e", 0.0379, 0.156, 0.3061], ["H", "4e", 0.0403, 0.0309, 0.9253], ["H", "4e", 0.0349, 0.5932, 0.258], ["H", "4e", 0.0838, 0.6884, 0.1685], ["H", "4e", 0.1139, 0.2489, 0.7896], ["H", "4e", 0.1524, 0.086, 0.3586], ["H", "4e", 0.2771, 0.0277, 0.9242], ["Y", "4e", 0.3309, 0.244, 0.5875], ["C", "4e", 0.365, 0.531, 0.7334], ["C", "4e", 0.4138, 0.036, 0.7793], ["S", "4e", 0.2671, 0.6669, 0.0268], ["O", "4e", 0.0522, 0.7384, 0.963], ["O", "4e", 0.1844, 0.0832, 0.9528], ["O", "4e", 0.2155, 0.0523, 0.1711], ["O", "4e", 0.2558, 0.0051, 0.5062], ["O", "4e", 0.266, 0.1262, 0.7236], ["O", "4e", 0.3134, 0.6939, 0.1329], ["O", "4e", 0.3499, 0.6076, 0.8038], ["O", "4e", 0.3968, 0.5528, 0.3452], ["O", "4e", 0.4461, 0.7392, 1.0032]], "relaxed_in": "r²SCAN+rVV10", "starting_structure": "a calculated one from the Materials Project"}, "values": {"host_band_gap_eV": 5.23, "stable_charges": [1, 0, -1], "transition_levels": [{"charges": "+1/0", "above_valence_band_eV": 3.72, "below_conduction_band_eV": 1.51}, {"charges": "0/-1", "above_valence_band_eV": 4.11, "below_conduction_band_eV": 1.12}]}, "ground_state": {"method": "r²SCAN+rVV10", "program": "our DFT code", "energy_above_hull_meV_per_atom": 12, "magnetic_order": "none"}, "notes_on_the_results": {"notes": ["Charges from +3 to −1 were calculated, in a supercell of 160 atoms whose images lie 10.7 Å apart. There, at one mean-value k-point, away from Γ, VASP relaxed 21 defect structures with PBEsol, and then, with r²SCAN+rVV10, the best at each charge that the defect held. A relaxation stops, often at its first step in the second functional, once it is predicted to gain under 4 meV more in the first or 8 meV in the second, and that gain is counted. One that runs out of steps may have up to 50 meV left. The size correction (after Kumagai and Oba) uses a static permittivity of 6.4 to 9.0 by axis. Of three sites it is on the one that is lowest at a charge of +1, by 0.22 and 0.76 eV in PBEsol. Its other charges were started only there, and on another site its levels may differ. Of the nine sites that O has, only three were calculated.", "VASP then ran HSE06 on three of the defect's structures and on the perfect cell, with the atoms held. Those are the states that were stable in r²SCAN or might become so, and the hybrid hasn't tested any other charge. The valence-band top is the perfect cell's highest level, moved by r²SCAN's step from its k-point to the true top, and the gap of 5.2 eV is HSE06's by our DFT code.", "As the Fermi level rises through the gap, the defect's charge goes from +1 to 0, then −1. (+1/0) lies 3.72 eV above the valence-band top and 1.51 eV below the conduction-band bottom. (0/−1) lies 4.11 eV above the valence-band top and 1.12 eV below the conduction-band bottom.", "Counting from the valence-band top, the study from r²SCAN+rVV10's energies, in the same gap, has (+1/0) at 2.92 eV; (0/−1) unsettled at 4.67 eV. That study's energy at a charge of 0 isn't plain r²SCAN's, whose self-interaction tends to spread a carrier. The trapped electron's energy is taken from its orbital, as calculated in the same structure without that carrier. Not all of that study's levels are settled.", "At a charge of +1, it has 2 H at 1.36 Å, where O had 2 H at 0.98 Å. At a charge of 0, with one unpaired electron and 70% of the atoms' spin on two C and one O, it has 1 H at 1.30 Å, where O had 2 H at 0.98 Å (of which 1 H is now 1.61 Å away). At a charge of −1, it has 1 Y at 2.07 Å and 4 H at 2.15 to 2.26 Å, where O had 2 H at 0.98 Å, and lies 0.6 Å off the site, and 2 H atoms have moved 1.2 to 1.4 Å away from the defect's site.", "At a charge of +1, HSE06 leaves a force of 0.7 eV/Å, net of any in the perfect cell, on an atom, so that state might gain up to some tenths of an eV by relaxing. With self-interaction taken out, the study in r²SCAN traps an electron 2.31 eV from the conduction-band bottom, at a charge of 0. Methods can differ by half an eV or more on such a carrier, even on one structure.", "In the study in r²SCAN, the last electron at a charge of −1 is bound hardly more deeply, if at all, than one that traps itself in the perfect crystal, which gains 1.19 eV with its self-interaction avoided. So it may belong or pass to the host, and that charge may not be stable. HSE06 often makes so wide a gap too narrow, by a few tenths of an eV or, in the widest, by over 2 eV, so levels may lie further from one edge or both than is given, and one just inside the true gap may be missed."], "on_the_method": {"known_error": "Twenty donors' levels were 0.13 eV from measured ones on average, but the eight deeper than 0.1 eV were 0.3 off and the worst 1.2."}}, "run_times": {"this_property": ["Our DFT code, r²SCAN single point, 2 runs (80 atoms): 9 s (18 k-points) and 20 s (48 k-points) on 16 vCPUs (AMD EPYC).", "Our DFT code, r²SCAN single point with band energies, 3 runs (80 atoms): from 13 s (18 k-points, bands at 5 k-points) to 25 s (18 k-points, bands at 42 k-points) on 16 vCPUs (AMD EPYC), summing to 55 s.", "Our DFT code, HSE06 single point with band energies (80 atoms, 8 k-points, bands at 2 k-points): 2.9 min on 32 vCPUs (AMD EPYC).", "Our DFT code, r²SCAN DFPT Γ-point phonons, permittivity and Born charges with their ground state (80 atoms, 18 k-points, further k-points of its own for the field's response): 5.8 min on 16 vCPUs (AMD EPYC).", "pydefect, finite-size charge corrections, 34 runs: 2 to 4 s each on 4 vCPUs, summing to 96 s.", "Its runs, timed or not, include those on the perfect crystal, and the semilocal search for the defect's structures."]}}